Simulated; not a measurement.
{"formula": "BaMnSi2S6", "space_group": "C2/c", "property": "lattice thermal conductivity", "of": {"temperature_K": 300}, "method": {"name": "the phonons' Boltzmann equation with three-phonon, four-phonon and isotope scattering but none by spins, and wave-like tunnelling between branches, on forces from r²SCAN", "program": "The DFT code, phono3py 4.13 and FourPhonon 1.3, with our own scripts for the force constants", "known_error": "In our test of r²SCAN near 300 K on 44 crystals that are bonded in three dimensions, it lay typically 13% above single crystals' measured values and 50% above polycrystals', and one in ten was off by a factor of 2. None of those was a metal or a magnet, or held hydrogen."}, "notes": ["The crystal is taken as perfectly ordered, and any mixing of its elements on one kind of site, as in a solid solution, would usually lower the conductivity, and greatly if their masses differ widely.", "The conductivity is a mean over directions, for the perfect lattice as it is at 0 K, whether or not that survives to this temperature.", "The force constants were fitted to the forces in 36 randomly displaced supercells, with Born charges found by perturbation theory with PBEsol+U, on the crystal as relaxed in that, with a U of 3.9 eV on Mn.", "The forces are those of the antiferromagnetic state that was calculated, at 0 K. Heat that the spins carry is left out, and so is their scattering of phonons. That scattering would lower the lattice's part, above all where the spins are disordered. In our test at 300 K, MnF₂, MnO and MnTe, and NiO and Fe₂O₃ with a U, came out at 0.7 to 1.4 times their measured conductivities, but Cr₂O₃ at 3.4 times.", "The strongest bonds set the cubic forces' share, which says little of a loosely held atom.", "The carriers' medians are weighted by the heat that each mode carries, and that of the free path needn't be the product of the other two. These medians follow whichever modes still carry the heat, so more scattering can raise them.", "Branches are counted from the lowest at each wavevector.", "The phonons' mesh has 350 wavevectors, and a listed mode's share of the heat is that of all its equivalent wavevectors together. The modes nearest Γ also stand for the longer waves that the mesh misses, so their shares, and those of the lowest frequencies, depend on the mesh.", "Tunnelling between branches is in the conductivity, and is left out of the shares of the heat and of the medians.", "The heat capacity and the diffusivity too are the vibrations' alone.", "Wavevectors q are in the reciprocal axes of the conventional cell.", "The remaining notes are on the crystal's structure and ground state.", "r²SCAN can choose the wrong magnetic order, or give one to a crystal that really has none."], "caution": "The crystal's structure or ground state is in some doubt; see the notes after the results.", "structure": {"cell": {"a": 12.43, "b": 11.466, "c": 6.672, "beta": 107.33}, "sites": [["Ba", "4e", 0, 0.1928, 0.25], ["Mn", "4e", 0, 0.607, 0.25], ["Si", "8f", 0.2181, 0.0903, 0.7738], ["S", "8f", 0.1071, 0.4285, 0.1364], ["S", "8f", 0.1383, 0.0276, 0.0062], ["S", "8f", 0.1583, 0.2586, 0.696]], "relaxed_in": "r²SCAN", "starting_structure": "a calculated one from the Alexandria database"}, "values": {"conductivity_W_per_m_K": 1.4, "conductivity_by_axis_W_per_m_K": {"a": 1.3, "b": 1.0, "c": 1.8}, "isotopically_pure_conductivity_W_per_m_K": 1.4, "conductivity_in_100_nm_grains_W_per_m_K": 1.1, "conductivity_by_axis_within_one_100_nm_grain_W_per_m_K": {"a": 0.97, "b": 0.78, "c": 1.5}, "frequency_below_which_heat_is_carried_in_100_nm_grains_cm-1": {"50%": 54, "90%": 411}, "percent_of_heat_by_the_lowest_three_branches_in_100_nm_grains": 42, "lattice_thermal_diffusivity_mm2_per_s": 0.86, "isochoric_heat_capacity_MJ_per_m3_K": 1.59, "heat_carriers": {"median_free_path_nm": 18, "median_speed_km_per_s": 2.3, "median_lifetime_ps": 7.3, "percent_of_heat_capacity_that_carries_half_the_heat": 0.56}, "frequency_below_which_heat_is_carried_cm-1": {"50%": 45, "90%": 389}, "percent_of_heat_by_frequency_cm-1": {"0 to 50": 58, "50 to 100": 18, "100 to 150": 4, "150 to 200": 4, "200 to 250": 2, "250 to 300": 1, "300 to 350": 0, "350 to 400": 4, "400 to 450": 5, "over 450": 4}, "percent_of_heat_by_branch": {"1": 12, "2": 20, "3": 18, "4": 8, "5": 13, "6": 1, "7 to 60": 27}, "modes_that_carry_the_most_heat": [{"branch": 3, "at": "q = (0, 1/5, 0)", "equivalent_wavevectors": 2, "frequency_cm-1": 28, "speed_km_per_s": 4.7, "lifetime_ps": 24, "percent_of_heat": 4.0}, {"branch": 5, "at": "q = (0, 1/5, 1/7)", "equivalent_wavevectors": 4, "frequency_cm-1": 49, "speed_km_per_s": 4.4, "lifetime_ps": 13, "percent_of_heat": 3.8}, {"branch": 3, "at": "q = (1/5, 0, 0)", "equivalent_wavevectors": 2, "frequency_cm-1": 29, "speed_km_per_s": 4.7, "lifetime_ps": 24, "percent_of_heat": 3.7}, {"branch": 2, "at": "q = (1/5, 0, 0)", "equivalent_wavevectors": 2, "frequency_cm-1": 17, "speed_km_per_s": 3.0, "lifetime_ps": 50, "percent_of_heat": 3.2}, {"branch": 2, "at": "q = (0, 0, 1/7)", "equivalent_wavevectors": 2, "frequency_cm-1": 23, "speed_km_per_s": 2.8, "lifetime_ps": 42, "percent_of_heat": 3.1}, {"branch": 4, "at": "q = (1/5, 0, −1/7)", "equivalent_wavevectors": 2, "frequency_cm-1": 39, "speed_km_per_s": 4.4, "lifetime_ps": 17, "percent_of_heat": 2.9}, {"branch": 5, "at": "q = (0, 0, 1/7)", "equivalent_wavevectors": 2, "frequency_cm-1": 39, "speed_km_per_s": 4.3, "lifetime_ps": 14, "percent_of_heat": 2.6}, {"branch": 2, "at": "q = (1/5, 1/5, 0)", "equivalent_wavevectors": 4, "frequency_cm-1": 23, "speed_km_per_s": 2.8, "lifetime_ps": 19, "percent_of_heat": 2.0}], "heat_capacity_weighted_anharmonic_linewidth_percent_of_frequency": 3.2, "cubic_forces_at_classical_thermal_displacements_percent_of_harmonic": 18, "four_phonon_percent_of_heat_carrying_phonons_scattering": 12, "tunnelling_percent_of_conductivity": 16}, "ground_state": {"method": "r²SCAN", "program": "dft", "energy_above_hull_meV_per_atom": 73, "magnetic_order": "antiferromagnetic"}, "notes_on_the_results": {"notes": ["The conductivity would be 12% higher without four-phonon scattering, and 1% higher in the relaxation-time approximation.", "Our own correction for the longest sound waves, which phono3py's mesh samples poorly, gives 14% of the conductivity.", "The grains' walls are taken to scatter every phonon. The conductivity in grains includes 0.22 W/(m K) of tunnelling, which was calculated again with the walls' scattering added to the modes' widths. The values by axis within one grain include tunnelling.", "Tunnelling isn't calculated again for the mean values without four-phonon scattering and with one isotope of each element, but is held at 0.22 W/(m K).", "By the fitted force constants, the lowest optical mode at Γ is 37 cm⁻¹, moving the atoms mostly along a, with 85% of its kinetic energy on Ba and 12% on S; and the lowest mode of the waves that double the cell, at q = (1/2, 1/2, 0), is 32 cm⁻¹, with 76% of its kinetic energy on Ba and 17% on S. Under 40 cm⁻¹ the fit can be off by tens of cm⁻¹, and can hide a weak instability. A mode can be low because its atoms are heavy, so these shares needn't show which atom is held most loosely.", "A separate calculation of its harmonic spectrum, by frozen waves, found no imaginary mode at its own wavevectors.", "The remaining notes are on the crystal's structure and ground state.", "Without a U, the gap in r²SCAN of a compound with moments on an open d shell can be several times too narrow."]}, "run_times": {"this_property": ["Drawing of randomly displaced supercells: 2 s on 4 vCPUs (AMD EPYC).", "r²SCAN single point, 40 runs (spin-polarised): from 21 s (120 atoms, 3 k-points) to 7.2 min (200 atoms, 2×2×2 k-mesh) on 16 vCPUs, summing to 47 min.", "PBEsol+U single point, 2 runs (40 atoms, spin-polarised): 11 s (12 k-points) and 22 s (54 k-points) on 16 vCPUs (AMD EPYC).", "PBEsol+U relaxation (40 atoms, 12 k-points, spin-polarised, 6 steps): 24 s on 16 vCPUs (AMD EPYC).", "PBEsol+U single point with band energies, 4 runs (40 atoms, 54 k-points, spin-polarised): from 24 s (bands at 15 k-points) to 81 s (bands at 59 k-points) on 16 vCPUs (AMD EPYC), summing to 4.0 min.", "PBEsol+U DFPT permittivity and Born charges with their ground state (40 atoms, 20 k-points, further k-points of its own for the field's response, spin-polarised): 2.0 min on 16 vCPUs (AMD EPYC).", "phono3py and FourPhonon, phonon Boltzmann transport with three-phonon scattering and randomly sampled four-phonon processes, after a fit of force constants to given forces (20 atoms, 350 three-phonon q-points): 5.8 min on 16 vCPUs (AMD EPYC).", "Together these used 16 vCPU-hours."]}}